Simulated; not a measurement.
{"step": "Ge–H + H in a bond of the channel → bare Ge + H₂, in a cell of charge −1", "site": "a dangling bond on Ge, backed by two Ge and one O", "place": "0.9 Å into the Ge from interface 1, Ge(001) under GeO₂", "stack": "GeO₂ on Ge(001)", "series": ["H that takes the H off one passivated site (at H99, a dangling bond on Ge, backed by two Ge and one O) in a stack of GeO₂ on Ge(001), by that H", "the step X–H + H in a bond of the channel → bare X + H₂, in a cell of charge −1 (X is the site's own atom), at the dangling bonds in a stack of GeO₂ on Ge(001)"], "model": "The clean cell has 193 atoms and is 11.4 × 11.4 Å in the plane. It repeats 18 Å of Ge and 11 Å of amorphous GeO₂, with no vacuum. In the plane the Ge has r²SCAN's lattice constant (a = 5.677 Å). The film is one small, fully bonded network of about 3.6 g/cm³, which stands in for the glass. The channel's atoms with one, two and three bonds to O number 4, 4 and 0 at interface 1, and 1, 4 and 3 at interface 2. The cell is one of 48 networks that were annealed by switching bonds under a model of springs, with six H atoms on chosen sorts of site. The learned potential PET-MAD relaxed the lowest, and r²SCAN chose among eight for a low energy, a clean gap, a small field in the channel and a usual density. The cell was aged until 47 anneals and pushes with PET-MAD proposed nothing that r²SCAN put 0.01 eV lower. r²SCAN then relaxed its atoms and its period. A real interface has many local structures, and this is only one.", "method": "Plane-wave PAW DFT in our DFT code, with waves that fade out about a cutoff of 510 eV and end at 561, the one k-point (¼, ¼, ¼) and 0.01 eV of Gaussian smearing. A model of springs sketched routes for this step, with its possible partners and the sides from which they meet. A learned potential followed those, and proposed 2 routes. The meta-GGA r²SCAN took a single point at each one's top, and relaxed the ends of each, with all atoms free in a fixed lattice. It ran a climbing-image nudged elastic band of five inner images on 2 of them, and the one with about the lowest top is given, with a preference for the named bonds and for low ends. The screened hybrid HSE06 then relaxed that route's ends and band again. The values in the double range-separated hybrid HISS are single points on HSE06's structures. A charge's periodic images are removed by this study's own solution of Komsa and Pasquarello's model for layered dielectrics. A band edge is the bulk's in the same functional, lined up by the potential in its layer. Every functional's start, top and end were solved with a search for lower electronic states. This is one step at one site of one model, and another mechanism can be lower. The energies have no vibrations, tunnelling or temperature.", "known_errors": "Against 10 measured activation energies of H₂'s reaction with dangling bonds and of the H's loss, with zero-point terms, HSE06 was 0.35 eV off on average (16% of their size). That missed our marks, but beat predicting no change between like cases. The others' mean misses were: HISS 0.36 eV (17%), r²SCAN 0.39 eV (18%). At the Si and Ge of a channel, its barriers counted from H₂ in the gas were on average 0.33 eV too low (21%), and its energies to free an H atom 0.48 eV too high (18%). Some of the measured barriers count from H₂ dissolved in the oxide, which could move that first error by 0.1 eV (6%) either way. Those are all in Si, SiGe, SiC or SiO₂, and no other material's, passivant's or step's energy was checked. This stack's HSE06 barrier for holes from Ge into amorphous GeO₂, as a mean over its interfaces, is 0.64 eV (16%) under the median of 3 laboratories' measurements, which span 0.9 eV. In 162 cases drawn at random, a wider search from another seed found a top over 0.1 eV lower in r²SCAN for 11, by up to 1.05 eV (65% of its barrier). In 124 cases, VASP's r²SCAN barrier on the same structures differed by 0.01 eV on average (0.9%). A site alone was relaxed once from the clean stack's structure, with no search for lower forms. ", "notes": ["In HSE06 and r²SCAN H195 starts on Ge90 alone, and not midway in a bond."], "conventions": "The reaction energy is the end's less the start's. Each is this route's own local minimum, with the reactants or the products side by side, and their lowest form can lie well under it. Atoms keep their numbers in the clean stack, but for added ones and the site's own H, which follow those, and z runs across the layers. Each near atom is given in one periodic image, so a bond may cross the cell's edge. An IAO charge is an atom's charge in our DFT code's intrinsic atomic orbitals. This thin cell's gap is wider than the bulk's, so it can hold a carrier on atoms that it would leave in a thick layer.", "bonds_in_HSE06": {"broken": ["Ge90–H195", "Ge91–H194"], "formed": ["Ge82–Ge90", "H194–H195"]}, "barrier_eV": {"HSE06": 0.84, "HISS": 1.04, "r²SCAN": 0.75}, "reverse_barrier_eV": {"HSE06": 1.16, "HISS": 1.32, "r²SCAN": 1.08}, "reaction_energy_eV": {"HSE06": -0.32, "HISS": -0.28, "r²SCAN": -0.33}, "eV over the neutral dangling bond alone, H₂ in the gas and an electron at the conduction edge of Ge": {"start": {"HSE06": 0.34, "HISS": 0.23, "r²SCAN": 0.48}, "top": {"HSE06": 1.18, "HISS": 1.27, "r²SCAN": 1.22}, "end": {"HSE06": 0.02, "HISS": -0.06, "r²SCAN": 0.14}}, "agreement_of_the_functionals": {"spread_of_the_barrier": "0.29 eV, or 35% of HSE06's barrier", "all_give_the_reaction_energy_one_sign": true}, "paths": {"HSE06": {"distance_along_it_angstrom": [0.0, 1.1, 1.32, 1.99, 2.78, 4.16, 4.27], "uncorrected_energy_eV": [0.0, 0.18, 0.28, 0.82, 0.04, -0.31, -0.32], "lengths_angstrom": {"Ge81–H195": [3.12, 2.96, 2.92, 2.81, 2.96, 3.48, 3.45], "Ge82–Ge90": [3.29, 2.97, 2.89, 2.72, 2.49, 2.48, 2.48], "Ge90–H195": [1.54, 1.55, 1.55, 1.77, 2.34, 2.79, 2.78], "Ge91–H194": [1.51, 1.51, 1.52, 1.71, 2.1, 2.61, 2.59], "H194–H195": [2.21, 1.87, 1.76, 1.05, 0.76, 0.74, 0.74]}}, "r²SCAN": {"distance_along_it_angstrom": [0.0, 1.07, 2.0, 2.77, 3.49, 4.35, 4.57], "uncorrected_energy_eV": [0.0, 0.15, 0.73, 0.05, -0.26, -0.33, -0.33], "lengths_angstrom": {"Ge81–H195": [3.14, 2.99, 2.82, 2.94, 3.24, 3.5, 3.49], "Ge82–Ge90": [3.34, 3.01, 2.74, 2.49, 2.48, 2.48, 2.48], "Ge90–H195": [1.54, 1.54, 1.76, 2.32, 2.66, 2.82, 2.79], "Ge91–H194": [1.51, 1.51, 1.7, 2.1, 2.36, 2.62, 2.72], "H194–H195": [2.23, 1.96, 1.06, 0.76, 0.74, 0.74, 0.74]}}}, "hydrogen's_vibrations_in_r²SCAN": {"moving_atoms_with_all_others_held": ["H194", "H195"], "harmonic_modes_per_cm": {"start": [610, 677, 696, 776, 2083, 2188], "top": ["556i", 610, 941, 1057, 1079, 1462], "end": [195, 294, 384, 469, 629, 4378]}, "zero_point_energy_to_add_eV": {"barrier": {"H": -0.117, "D": -0.082}, "reverse_barrier": {"H": -0.074, "D": -0.053}, "reaction_energy": {"H": -0.042, "D": -0.03}}}, "rates": {"about": "Estimates as (kT/h) exp(−barrier/kT), with any zero-point term above, and with no entropy or tunnelling. They are for atoms that already lie as at that end, so the supply of a reactant isn't in them. A barrier under 0.15 eV has none, nor has a path with no top between its ends, or an end that is held or that lies over a dip. The isotope ratio is from the harmonic partition functions of the modes above. An error of 0.1 eV is a factor of 18 at 125 °C, and of 6 at 400 °C.", "forward at 125 °C": {"log10_per_second": {"HSE06": 3.8, "HISS": 1.2, "r²SCAN": 4.9}, "spread_in_decades": 3.7, "rate_over_that_with_D_for_every_moving_H": 3.1}, "forward at 400 °C": {"log10_per_second": {"HSE06": 7.7, "HISS": 6.2, "r²SCAN": 8.4}, "spread_in_decades": 2.2, "rate_over_that_with_D_for_every_moving_H": 2.1}, "reverse at 125 °C": {"log10_per_second": {"HSE06": -0.8, "HISS": -2.9, "r²SCAN": 0.2}, "spread_in_decades": 3.1, "rate_over_that_with_D_for_every_moving_H": 3.5}, "reverse at 400 °C": {"log10_per_second": {"HSE06": 5.0, "HISS": 3.8, "r²SCAN": 5.6}, "spread_in_decades": 1.8, "rate_over_that_with_D_for_every_moving_H": 2.6}}, "electrons_in_HSE06": {"gap of Ge, eV": 0.67, "start": {"iao_charges": {"H194": -0.05, "H195": -0.09, "Ge91": 0.58, "Ge81": -0.11, "Ge90": 0.93}}, "top": {"iao_charges": {"H194": 0.03, "H195": -0.13, "Ge91": 0.47, "Ge81": -0.14, "Ge90": 0.87}, "localised orbitals over the valence edge of Ge": [{"eV": 0.08, "spin": "both", "filling": 1.0, "largest_shares": {"Ge81": 0.14, "Ge82": 0.1, "Ge91": 0.1, "Ge90": 0.04}}]}, "end": {"iao_charges": {"H194": -0.01, "H195": 0.01, "Ge91": 0.42, "Ge81": -0.12, "Ge90": 0.9}, "localised orbitals over the valence edge of Ge": [{"eV": -0.18, "spin": "both", "filling": 1.0, "largest_shares": {"Ge91": 0.24, "Ge81": 0.11, "Ge88": 0.09, "O165": 0.05}}]}}, "ends_in_HSE06": {"start": [{"atom": "H194", "bonds_angstrom": {"Ge91": 1.514}}, {"atom": "H195", "bonds_angstrom": {"Ge90": 1.538}}, {"atom": "Ge91", "bonds_angstrom": {"H194": 1.514, "O165": 1.769, "Ge88": 2.41, "Ge81": 2.436}, "bond_angles_degrees": [102.1, 106.7, 108.0, 109.9, 112.6, 116.6]}, {"atom": "Ge81", "bonds_angstrom": {"Ge91": 2.436, "Ge90": 2.44, "Ge76": 2.445, "Ge73": 2.464}, "bond_angles_degrees": [90.2, 100.7, 102.8, 110.3, 115.1, 136.5]}, {"atom": "Ge90", "bonds_angstrom": {"H195": 1.538, "O158": 1.78, "O170": 1.782, "Ge81": 2.44}, "bond_angles_degrees": [101.0, 103.0, 107.1, 108.5, 112.8, 122.6]}], "end": [{"atom": "H194", "bonds_angstrom": {"H195": 0.744}}, {"atom": "H195", "bonds_angstrom": {"H194": 0.744}}, {"atom": "Ge91", "bonds_angstrom": {"O165": 1.801, "Ge81": 2.604, "Ge88": 2.606}, "bond_angles_degrees": [89.6, 90.5, 96.4]}, {"atom": "Ge81", "bonds_angstrom": {"Ge76": 2.458, "Ge73": 2.48, "Ge90": 2.482, "Ge91": 2.604}, "bond_angles_degrees": [99.2, 103.4, 107.0, 111.0, 111.8, 123.9]}, {"atom": "Ge90", "bonds_angstrom": {"O158": 1.787, "O170": 1.793, "Ge82": 2.478, "Ge81": 2.482}, "bond_angles_degrees": [103.5, 103.6, 106.8, 111.9, 114.1, 116.3]}]}, "near_atoms_in_HSE06_angstrom": {"start": {"H195": [0.3, 0.53, 0.19], "H194": [-1.86, 1.03, 0.07], "Ge90": [0.67, -0.77, -0.54], "O158": [0.19, -2.12, 0.52], "O170": [2.45, -0.7, -0.6], "Ge91": [-2.43, 0.57, -1.26], "O145": [-0.2, 2.76, 0.59], "Ge81": [-0.72, -0.6, -2.54], "Ge115": [0.38, -1.83, 2.23], "O144": [1.71, -0.71, 2.31], "O148": [-0.99, -0.99, 2.87], "Ge95": [3.43, 0.68, -1.17], "O165": [-3.61, -0.64, -0.76], "Ge92": [0.66, 3.68, -0.75], "Ge84": [1.99, 2.24, -2.38], "Ge126": [-1.31, 3.28, 1.83], "Ge76": [0.69, 0.82, -3.94], "O156": [-2.94, 2.81, 1.36], "Ge119": [3.36, -0.38, 2.72], "Ge82": [1.91, -3.34, -2.18], "O181": [4.19, 1.62, 0.14], "O147": [-1.03, 2.74, 3.47], "O187": [-3.81, -0.92, 2.14], "O167": [3.42, 1.35, 2.89], "Ge88": [-3.58, 2.24, -2.57], "Ge73": [-2.04, -2.14, -3.93], "Ge94": [-4.73, -1.89, -1.28], "Ge80": [-4.99, 0.78, -3.93]}, "top, those over 0.1 Å from the start": {"H195": [0.0, 0.0, 0.0], "H194": [-0.96, 0.43, 0.02], "Ge90": [0.8, -1.31, -0.88], "O158": [0.36, -2.45, 0.45], "Ge91": [-2.31, 0.59, -1.03], "O145": [-0.18, 2.65, 0.53], "Ge81": [-0.81, -0.56, -2.64], "Ge115": [0.37, -1.89, 2.09], "O144": [1.61, -0.68, 2.28], "O148": [-1.1, -1.08, 2.53], "Ge126": [-1.31, 3.17, 1.76], "O156": [-2.94, 2.67, 1.32], "Ge119": [3.27, -0.39, 2.68], "Ge82": [2.02, -3.33, -2.23], "O187": [-3.94, -0.85, 2.18], "Ge88": [-3.48, 2.22, -2.47]}, "end, those over 0.1 Å from the start": {"H195": [0.71, 0.39, 0.61], "H194": [-0.01, 0.58, 0.54], "Ge90": [1.02, -1.74, -1.14], "O158": [0.28, -2.36, 0.37], "O170": [2.35, -0.69, -0.56], "Ge91": [-2.34, 0.52, -0.58], "O145": [-0.32, 2.8, 0.49], "Ge81": [-0.77, -0.53, -2.37], "Ge115": [0.39, -1.9, 2.03], "O148": [-1.04, -1.06, 2.55], "O165": [-3.72, -0.62, -0.83], "Ge82": [2.2, -3.53, -2.4], "Ge88": [-3.36, 2.11, -2.37], "Ge73": [-2.03, -2.04, -3.88], "Ge80": [-4.92, 0.85, -3.83]}}, "other_routes_in_r²SCAN": ["Its top lies 0.01 eV over the given one's."], "run_times": ["r²SCAN relaxation in our DFT code (193 atoms): 119 s on 16 vCPUs (AMD EPYC).", "r²SCAN single point with a search for lower states in our DFT code, 5 runs (192 to 194 atoms): 159 to 664 s each on 16 vCPUs (AMD EPYC, Intel Xeon).", "sketches of the reaction's routes from a model of springs: 2 s on 2 vCPUs (AMD EPYC).", "searches for saddles and their ends with a learned potential, and not DFT (194 atoms): 23 s on one shared H100.", "r²SCAN single point in our DFT code, 2 runs (194 atoms): 48 to 100 s each on 16 vCPUs (AMD EPYC, Intel Xeon 6975P-C).", "r²SCAN relaxation of a reaction's end in our DFT code, 5 runs (192 to 194 atoms): 222 to 288 s each on 16 vCPUs (AMD EPYC, Intel Xeon, Intel Xeon 6975P-C).", "r²SCAN elastic band in our DFT code, 2 runs (194 atoms): 751 to 1,366 s each on 32 vCPUs (AMD EPYC 9755, Intel Xeon).", "HSE06 relaxation in our DFT code (193 atoms): 317 s on 32 vCPUs (AMD EPYC).", "HSE06 single point with a search for lower states in our DFT code, 2 runs (192 to 193 atoms): 48 to 64 s each on one H200.", "HSE06 relaxation of a reaction's end in our DFT code, 2 runs (194 atoms): 212 to 621 s each on 32 vCPUs (AMD EPYC 9755, Intel Xeon).", "HSE06 elastic band in our DFT code (194 atoms): 2,460 s on 32 vCPUs (AMD EPYC).", "HSE06 single point with a search for lower states in our DFT code, 3 runs (194 atoms): 43 s each on one H100.", "HSE06 relaxation of a reaction's end in our DFT code (192 atoms): 31 s on one H200.", "HISS single point with a search for lower states in our DFT code, 3 runs (194 atoms): 57 s each on one H100.", "HISS single point with a search for lower states in our DFT code, 2 runs (192 to 193 atoms): 60 to 76 s each on one H200.", "r²SCAN displacements of hydrogen in our DFT code, 3 runs (194 atoms): 388 to 645 s each on 16 vCPUs (AMD EPYC, Intel Xeon, Intel Xeon 6975P-C)."]}